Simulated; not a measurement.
{"formula": "La3Ir2Pd2Sn4", "space_group": "Immm", "property": "Bader charges", "method": {"name": "r²SCAN, with Bader's analysis of the density", "program": "our DFT code", "known_error": "In our tests on over 100 crystals, our DFT code's and VASP's mean charges of an element differed by 0.01 e in the median, and by about 0.3 e at most, in perchlorates, where our DFT code's match a calculation with all the electrons."}, "notes": ["Sites are numbered by element in the order of the structure's list, and are given only where an element's atoms differ by 0.05 e or more.", "A Bader charge is not an oxidation state: in a salt it's usually smaller, and in an alloy it also counts how the atoms share the space.", "Our own script averages the atoms' charges, and gives any maximum of the density on a bond between two like atoms of a non-metal or metalloid to those atoms.", "Electrons between the atoms, as in an electride, count as an atom's unless the density has a maximum there.", "The values leave out spin–orbit coupling."], "values": {"mean_charges_e": {"La": 1.59, "Ir": -1.08, "Pd": -1.04, "Sn": -0.13}, "charges_of_unlike_sites_e": {"La1": 1.55, "La2": 1.61, "Sn1": -0.59, "Sn2": 0.33}, "mean_basin_volumes_Å3": {"La": 23.1, "Ir": 23.1, "Pd": 26.4, "Sn": 24.4}}, "structure": {"cell": {"a": 4.3, "b": 4.61, "c": 26.842}, "sites": [["La", "2a", 0, 0, 0], ["La", "4j", 0.5, 0, 0.3472], ["Ir", "4i", 0, 0, 0.2521], ["Pd", "4j", 0.5, 0, 0.0989], ["Sn", "4i", 0, 0, 0.4472], ["Sn", "4j", 0.5, 0, 0.1964]], "relaxed_in": "r²SCAN", "starting_structure": "a calculated one from the Open Quantum Materials Database"}, "ground_state": {"method": "r²SCAN", "program": "our DFT code", "energy_above_hull_meV_per_atom": 63, "magnetic_order": "none"}, "run_times": {"this_property": ["Our DFT code, r²SCAN single point with Bader charges (11 atoms, 432 k-points): 23 s on 16 vCPUs (Intel Xeon)."]}}